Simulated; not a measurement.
{"formula": "Ba3TeO6", "space_group": "R-3", "property": "band gap under pressure", "method": {"name": "r²SCAN, from cells of slightly less and more volume with the shape and atoms relaxed, at 0 K", "program": "dft", "known_error": "In our tests of r²SCAN on nine mostly stiff crystals without moments, the gap's dE/d ln V was on average 1.0 eV from the measured one and its dE/dP 7 meV per GPa, though a soft crystal's error per GPa can be many times that."}, "notes": ["The slopes leave out spin–orbit coupling, which can change them.", "The remaining notes are on the crystal's structure and ground state.", "The gap in r²SCAN is typically 20 to 30% too narrow, by our tests."], "caution": "The crystal's structure or ground state is in some doubt; see the notes after the results.", "values": {"gap_slope_with_pressure_meV_per_GPa": 67.9, "gap_slope_with_log_volume_eV": -5.63, "least_direct_gap_slope_with_log_volume_eV": -6.07, "hydrostatic_bulk_modulus_GPa": 83.0}, "structure": {"cell": {"a": 10.361, "c": 12.096}, "sites": [["Ba", "18f", 0.0352, 0.2686, 0.211], ["Te", "3a", 0, 0, 0], ["Te", "3b", 0, 0, 0.5], ["O", "18f", 0.0237, 0.1635, 0.9062], ["O", "18f", 0.0223, 0.1671, 0.4102]], "relaxed_in": "r²SCAN", "starting_structure": "a calculated one from the Alexandria database"}, "ground_state": {"method": "r²SCAN", "program": "dft", "energy_above_hull_meV_per_atom": 82, "band_gap_eV": 3.31, "band_gap_with_spin_orbit_eV": 3.31, "magnetic_order": "none"}, "notes_on_the_results": {"notes": ["With 2% less and more volume (steps of 0.02 in ln V), and the shape and atoms relaxed, the pressure changes by +1.74 and −1.58 GPa, which is a bulk modulus of 83.0 GPa. Each 1% of volume changes a by 0.30% and c by 0.39%.", "The r²SCAN gap changes by +113 meV when squeezed and by −112 meV when stretched, so dE/d ln V is −5.63 eV and dE/dP is 67.9 meV per GPa.", "The least direct gap changes by +123 meV when squeezed and by −120 meV when stretched, so its dE/d ln V is −6.07 eV and its dE/dP is 73.1 meV per GPa.", "The remaining notes are on the crystal's structure and ground state.", "The crystal lies 82 meV per atom above another structure of this formula, one built by analogy with a form of Sr₃TeO₆, in space group P-1."]}, "run_times": {"this_property": ["r²SCAN relaxation in a fixed cell, 5 runs (20 atoms, 108 k-points): from 8 s (3 steps) to 22 s (4 steps) on 16 vCPUs, summing to 63 s.", "r²SCAN single point with band energies, 3 runs (20 atoms, 32 k-points, bands at 28 k-points): 7 to 10 s each on 16 vCPUs (Intel Xeon), summing to 26 s.", "Together these used 24 vCPU-minutes."]}}